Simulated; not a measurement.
{"formula": "CeB6", "space_group": "Pm-3m", "property": "sound speeds, the Debye temperature, and rough estimates of the thermal conductivity", "method": {"name": "Christoffel's equation for sound, starting from the crystal as relaxed in revTPSS", "program": "VASP 6.6.1", "in_general": "The elastic constants, from strained cells in the ground state's own method, give the speeds and the Debye temperature. Cahill's model gives the conductivity of a glass, and Slack's formula a rough one for the crystal, with no scattering calculated and the anharmonicity guessed from Poisson's ratio. In our test on 51 measured crystals, with r²SCAN's elastic constants, Slack's was typically off by a factor of 2.6, either way. The ground state's own program gives the stresses. Our own scripts fit the elastic constants to them, and apply the published formulas."}, "structure": {"cell": {"a": 4.098}, "sites": [["Ce", "1a", 0, 0, 0], ["B", "6f", 0.1982, 0.5, 0.5]], "relaxed_in": "revTPSS", "starting_structure": "a measured one from the Crystallography Open Database"}, "values": {"longitudinal_sound_speed_of_a_polycrystal_in_km/s": null, "shear_sound_speed_of_a_polycrystal_in_km/s": null, "Debye_mean_of_the_sound_speeds_in_km/s": null, "highest_sound_speed_in_any_direction_in_km/s": null, "lowest_sound_speed_in_any_direction_in_km/s": null, "acoustic_impedance_of_a_polycrystal_in_MRayl": null, "Debye_temperature_from_the_elastic_constants_in_K": null, "least_lattice_thermal_conductivity_at_300_K_by_Cahill's_model_in_W/(m_K)": null, "lattice_thermal_conductivity_at_300_K_by_Slack's_formula_in_W/(m_K)": null}, "notes_on_the_results": {"notes": ["Sound, from the elastic constants by VASP's revTPSS: not settled. A strained cell lies 0.6 meV per atom lower than it would if its stress were linear in the strain, so the stresses give no reliable elastic constants. That can happen where a strain lets an open shell's orbitals or spins settle into another state, or where the crystal is near an instability."]}, "run_times": {"this_calculation": ["The learned potential PET-OMat, finite-difference Hessian to precondition DFT's relaxation, 5 runs (14 atoms): 12 to 13 s each on 4 vCPUs (AMD EPYC), summing to 61 s.", "VASP, revTPSS relaxation in a fixed cell for the elastic constants, 4 runs (14 atoms, 1,372 k-points, spin-polarised): from 17 min (3 steps) to 9.6 h (8 steps) on 32 vCPUs, summing to 13 h.", "VASP, revTPSS relaxation in a fixed cell for the elastic constants (14 atoms, 1,372 k-points, spin-polarised, 2 steps): 16 min on 16 vCPUs (AMD EPYC).", "Together these used 434 vCPU-hours."]}}